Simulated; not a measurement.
{"formula": "La3Fe2Si2N3", "space_group": "I4/mmm", "property": "Bader charges", "method": {"name": "r²SCAN, with Bader's analysis of the density", "program": "our DFT code", "known_error": "In our tests on over 100 crystals, our DFT code's and VASP's mean charges of an element differed by 0.01 e in the median, and by about 0.3 e at most, in perchlorates, where our DFT code's match a calculation with all the electrons."}, "notes": ["Sites are numbered by element in the order of the structure's list, and are given only where an element's atoms differ by 0.05 e or more.", "A Bader charge is not an oxidation state: in a salt it's usually smaller, and in an alloy it also counts how the atoms share the space.", "Our own script averages the atoms' charges, and gives any maximum of the density on a bond between two like atoms of a non-metal or metalloid to those atoms.", "Electrons between the atoms, as in an electride, count as an atom's unless the density has a maximum there.", "The remaining notes are on the crystal's structure and ground state.", "r²SCAN can give a metal moments that are too large, or that the real one lacks, and can choose the wrong order."], "caution": "The crystal's structure or ground state is in some doubt; see the notes after the results.", "structure": {"cell": {"a": 3.786, "c": 22.622}, "sites": [["La", "2a", 0, 0, 0], ["La", "4e", 0, 0, 0.383], ["Fe", "4d", 0, 0.5, 0.25], ["Si", "4e", 0, 0, 0.1885], ["N", "2b", 0, 0, 0.5], ["N", "4e", 0, 0, 0.1104]], "relaxed_in": "r²SCAN", "starting_structure": "a calculated one from the Open Quantum Materials Database"}, "values": {"mean_charges_e": {"La": 1.76, "Fe": -0.02, "Si": 0.36, "N": -1.99}, "charges_of_unlike_sites_e": {"La1": 1.81, "La2": 1.74, "N1": -1.82, "N2": -2.07}, "mean_basin_volumes_Å3": {"La": 19.8, "Fe": 13.6, "Si": 13.7, "N": 16.1}}, "ground_state": {"method": "r²SCAN", "program": "our DFT code", "energy_above_hull_meV_per_atom": 0, "magnetic_order": "ferromagnetic", "kind_of_order_is_decided_in_this_method": false}, "notes_on_the_results": {"notes": ["The remaining notes are on the crystal's structure and ground state.", "The magnetic order is undecided, since the lowest states are too close to rank with confidence."]}, "run_times": {"this_property": ["Our DFT code, r²SCAN single point with Bader charges (10 atoms, 784 k-points, spin-polarised): 35 s on 16 vCPUs (AMD EPYC)."]}}